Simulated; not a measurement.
{"material": "amorphous SiO₂/largely crystalline HfO₂ with an oxide layer of 50% Gd and 50% Sc, at 3.6×10¹⁴ cations/cm²", "family": "thinner and thicker dipole layers between amorphous silica and largely crystalline hafnia", "design": {"dopant": "Gd", "codopant": "Sc", "share": 50, "cations": 4}, "added_cations_1e14_per_cm2": {"Gd": 1.81, "Sc": 1.81}, "method": "Learned potentials made this structure. NEP89 quenched the two films, and PET-MAD relaxed them, and then, with every mass set to 25 u, melted the middle of the stack at 5000 K, held it at 3200 K for 4.5 ps, cooled it to 1400 K in 9 ps and then to 100 K, and relaxed it. r²SCAN in VASP at 420 eV (PAW, Γ point, dipole correction) then relaxed it for up to 12 steps, towards 0.12 eV/Å. Atoms tagged 0 stayed where the potentials put them, and those tagged 2 moved as one body. A threshold shift is the vacuum step of a blank, which is the same stack with a layer of HfO₂, less this stack's. The learned potential is poor for open 4f shells, so it melted Y in place of Gd, and only the DFT relaxation tells the two apart. There Gd is trivalent, with its 4f electrons held in the core, so their levels are left out of the gap. Our DFT code has no PAW file of Eu, Gd or Yb with 4f in the core, so VASP calculated these cells. The undoped ones are our DFT code's. The blank's layer has as many cations as this one. What HSE06 adds to the blank is taken from a blank with eight. No cell was tested for whether bonds still join the silica to the hafnia.", "check_against_measurements": "At this dose the method failed its check. With La, Al and Y, mean shifts from the blank were 0.165 V off, where predicting no shift gives 0.166, though the three came out in the measured order. From the stack with no layer, which wasn't the check's zero, they were 0.05 V off. The measured values were interpolated or scaled from other doses, and the other elements and quantities are unchecked at this one. Measured with Gd alone, in other stacks: about −0.35 V from a cap of unknown dose, though +0.11 V without the gate's silicon overlayer (Caraveo-Frescas et al., Applied Physics Letters, 2012). Measured with Sc alone, in other stacks: −0.05 V for a whole film of its oxide, with fixed charge taken out (Adachi et al., ECS Transactions 11(4), 157, 2007).", "limits": "There is no silicon channel, gate metal or fixed charge, and the layer was put at the interface by hand. The potentials have no explicit long-range electrostatics. PET-MAD's energies favour large dipoles more than r²SCAN's do, so it probably exaggerates differences between layers. The slab's free faces can set its gap. The melt's height is fixed by an assumed volume for each oxide, which the added thickness mostly repeats.", "note": "This is one small glass. Its step scatters from glass to glass by 0.6 to 1.2 V, depending on the layer, so only the mean of many is a prediction. A state's shares are of its weight inside VASP's PAW spheres, and another division would give other shares.", "zero_of_the_shifts": "The blank only adds HfO₂ to HfO₂, which should shift nothing, yet its vacuum step lies 0.21 ± 0.05 V from that of the stack with no layer, for an unknown cause. So the zero of these shifts is unsure by about that much, and those from the blank were mostly more negative than the measured ones. This layer's mean shift is negative from the blank and positive from the stack with no layer, so the calculation doesn't show which way it moves a threshold.", "threshold_shift_of_all_cells_V": {"mean": -0.132, "standard_error": 0.083, "cells": 128, "mean_from_the_stack_with_no_layer": 0.081}, "r2SCAN": {"vacuum_step_hafnia_less_silica_eV": -0.667, "slab_gap_eV": 3.887, "highest_filled_state_shares": {"O": 0.95, "Si": 0.0, "Hf": 0.05, "Gd": 0.0, "Sc": 0.0}, "lowest_empty_state_shares": {"O": 0.17, "Si": 0.02, "Hf": 0.27, "Gd": 0.04, "Sc": 0.5}, "threshold_shift_V": -0.662, "largest_force_left_eV_per_angstrom": 0.182, "dopants": {"Gd": {"effective_coordination_number": 6.14, "oxygen_bond_angstrom": 2.365, "share_of_its_oxygens_on_Si": 0.57, "share_of_its_oxygens_on_Hf": 0.71}, "Sc": {"effective_coordination_number": 4.87, "oxygen_bond_angstrom": 2.104, "share_of_its_oxygens_on_Si": 0.6, "share_of_its_oxygens_on_Hf": 0.7}}, "Si_O_Si_bridges": 42, "oxygens_on_one_Si": 12, "O_O_bonds": 0}, "structure_from_the_learned_potentials": {"cell_angstrom": [10.5, 10.5, 27.0], "elements": "O Si O O Si O O O Si O O O Si Si O O Si O O Si Si Si O O O O O O O Si Si O O Si O Si Si O Si O O O O O O O Si O O Si O Si O Si O Si O O O Si O O O Si O O Si Si O O O O O O Hf O O Hf O Hf O Hf O O Hf O O O O O O Hf O O Hf Hf O O Hf O Hf O O O O O O Hf Hf Hf O Hf O Hf Hf O Hf O O O O Hf O O O Hf Hf O O Hf O O O Hf O O Hf O O O Hf O O O O Gd O Sc O Sc Gd O O O", "tags": "1110100111100111100000000110110111001101000010001111101001101001000010112221222212112121221121211111221121111122211211221122122112221211122212211111111111", "positions_angstrom": [[5.865, 9.233, 11.66], [10.219, 10.105, 11.394], [5.966, 6.137, 8.991], [5.727, 4.44, 7.145], [4.493, 8.453, 11.235], [9.86, 3.636, 5.745], [4.069, 10.345, 7.484], [7.958, 7.495, 10.402], [2.583, 0.395, 10.966], [6.833, 3.738, 9.422], [6.774, 6.153, 12.524], [3.89, 1.062, 5.142], [5.192, 7.603, 5.93], [8.489, 2.128, 12.104], [0.63, 4.782, 9.688], [3.174, 5.837, 9.051], [1.529, 6.092, 9.193], [2.062, 2.992, 5.494], [9.553, 6.292, 5.903], [6.739, 4.906, 8.303], [4.602, 10.347, 5.939], [10.162, 10.208, 6.371], [0.714, 2.523, 7.682], [4.682, 3.587, 5.057], [3.867, 2.398, 7.4], [9.295, 6.07, 12.504], [1.127, 0.502, 15.843], [0.279, 1.008, 5.574], [8.678, 1.958, 8.818], [8.476, 8.587, 9.253], [3.622, 2.554, 5.78], [1.382, 7.194, 10.367], [6.263, 5.533, 15.206], [8.091, 6.945, 11.944], [6.201, 0.14, 6.106], [4.479, 6.776, 8.773], [1.189, 4.503, 13.572], [1.085, 10.436, 10.604], [4.22, 1.172, 8.426], [3.247, 1.059, 9.67], [7.399, 4.626, 5.169], [4.439, 8.884, 5.232], [8.222, 4.952, 7.616], [5.248, 6.187, 5.135], [5.531, 8.458, 14.068], [1.017, 6.368, 7.611], [5.783, 4.693, 5.553], [9.318, 7.638, 8.239], [8.826, 5.449, 16.126], [0.276, 3.66, 10.8], [3.924, 6.428, 15.407], [6.628, 9.158, 13.097], [0.141, 9.039, 12.52], [8.778, 4.847, 6.07], [7.267, 10.479, 13.724], [7.301, 9.563, 6.609], [8.658, 9.953, 5.83], [0.453, 2.197, 10.088], [3.255, 9.494, 11.44], [10.303, 7.266, 6.995], [5.802, 1.392, 8.926], [10.142, 0.188, 7.925], [4.367, 7.405, 7.3], [7.171, 2.15, 9.468], [7.586, 9.566, 8.212], [0.325, 8.695, 6.341], [10.347, 1.604, 8.693], [0.586, 2.57, 6.066], [7.332, 1.725, 11.047], [6.732, 8.081, 6.206], [9.185, 9.672, 10.245], [4.546, 8.101, 9.693], [8.668, 9.552, 19.928], [5.169, 6.829, 20.128], [1.67, 8.303, 21.513], [4.872, 1.498, 14.246], [3.411, 1.907, 21.937], [10.416, 0.466, 20.407], [5.162, 4.299, 19.931], [10.416, 5.715, 20.414], [0.121, 7.741, 14.98], [5.171, 8.302, 21.518], [4.005, 7.191, 12.115], [2.62, 8.699, 13.95], [6.917, 0.465, 20.414], [3.449, 0.271, 18.317], [6.915, 1.904, 21.942], [8.767, 8.479, 16.759], [10.419, 9.598, 21.88], [1.667, 6.828, 20.125], [7.362, 2.989, 16.411], [6.905, 1.447, 15.192], [1.665, 1.579, 20.121], [10.448, 0.28, 18.286], [8.663, 3.051, 21.518], [1.727, 10.036, 17.592], [8.031, 8.318, 12.934], [5.608, 7.832, 17.434], [3.734, 2.728, 13.282], [8.647, 0.568, 15.897], [1.663, 3.05, 21.514], [6.922, 9.598, 21.89], [2.768, 1.428, 12.167], [9.299, 3.442, 11.517], [3.418, 7.159, 21.937], [7.842, 2.595, 13.54], [1.289, 5.737, 16.238], [5.052, 6.184, 13.684], [8.652, 10.156, 17.716], [5.307, 5.994, 17.038], [10.415, 1.904, 21.938], [3.417, 5.715, 20.412], [8.668, 6.829, 20.126], [0.824, 2.482, 15.804], [2.203, 7.48, 15.488], [8.666, 1.582, 20.125], [8.458, 4.168, 17.635], [1.203, 8.158, 17.297], [3.421, 9.601, 21.889], [10.42, 7.156, 21.942], [10.334, 5.579, 18.334], [10.054, 6.906, 16.752], [5.174, 9.549, 19.932], [5.167, 1.578, 20.128], [3.515, 5.546, 18.125], [8.67, 8.302, 21.515], [6.916, 5.714, 20.416], [1.302, 3.928, 12.037], [1.718, 6.032, 13.562], [3.416, 0.465, 20.411], [6.906, 4.347, 21.892], [1.673, 9.55, 19.928], [3.378, 9.142, 16.385], [5.163, 3.053, 21.517], [6.85, 0.204, 18.312], [10.19, 3.144, 17.243], [5.106, 9.689, 17.764], [8.657, 4.301, 19.934], [6.92, 7.155, 21.943], [1.663, 4.3, 19.931], [1.743, 4.629, 17.834], [10.408, 4.347, 21.888], [3.412, 4.35, 21.889], [2.23, 3.432, 14.368], [10.369, 3.923, 14.341], [8.226, 4.824, 14.084], [4.613, 4.396, 12.948], [1.76, 7.665, 12.277], [6.888, 5.389, 18.187], [4.155, 9.877, 14.7], [9.483, 9.467, 14.432], [2.29, 2.972, 16.967], [5.68, 0.038, 16.048], [9.548, 0.845, 12.287]]}, "structure_after_r2SCAN": {"cell_angstrom": [10.5, 10.5, 27.0], "elements": "O Si O O Si O O O Si O O O Si Si O O Si O O Si Si Si O O O O O O O Si Si O O Si O Si Si O Si O O O O O O O Si O O Si O Si O Si O Si O O O Si O O O Si O O Si Si O O O O O O Hf O O Hf O Hf O Hf O O Hf O O O O O O Hf O O Hf Hf O O Hf O Hf O O O O O O Hf Hf Hf O Hf O Hf Hf O Hf O O O O Hf O O O Hf Hf O O Hf O O O Hf O O Hf O O O Hf O O O O Gd O Sc O Sc Gd O O O", "tags": "1110100111100111100000000110110111001101000010001111101001101001000010112221222212112121221121211111221121111122211211221122122112221211122212211111111111", "positions_angstrom": [[5.806, 9.293, 11.65], [10.186, 10.138, 11.358], [5.963, 6.134, 8.987], [5.727, 4.44, 7.145], [4.452, 8.496, 11.204], [9.86, 3.636, 5.745], [4.069, 10.345, 7.484], [7.904, 7.522, 10.379], [2.527, 0.425, 10.925], [6.83, 3.732, 9.412], [6.699, 6.242, 12.512], [3.89, 1.062, 5.142], [5.192, 7.603, 5.93], [8.455, 2.153, 12.071], [0.614, 4.81, 9.682], [3.17, 5.846, 9.061], [1.524, 6.107, 9.187], [2.062, 2.992, 5.494], [9.553, 6.292, 5.903], [6.739, 4.906, 8.303], [4.602, 10.347, 5.939], [10.162, 10.208, 6.371], [0.714, 2.523, 7.682], [4.682, 3.587, 5.057], [3.867, 2.398, 7.4], [9.233, 6.099, 12.454], [0.919, 0.518, 15.715], [0.279, 1.008, 5.574], [8.673, 1.953, 8.796], [8.46, 8.589, 9.244], [3.622, 2.554, 5.78], [1.351, 7.241, 10.319], [6.149, 5.606, 15.175], [8.035, 7.001, 11.931], [6.201, 0.14, 6.106], [4.479, 6.776, 8.773], [1.134, 4.54, 13.551], [1.032, 10.47, 10.527], [4.22, 1.172, 8.426], [3.229, 1.101, 9.656], [7.399, 4.626, 5.169], [4.439, 8.884, 5.232], [8.222, 4.952, 7.616], [5.248, 6.187, 5.135], [5.474, 8.511, 14.043], [1.017, 6.368, 7.611], [5.783, 4.693, 5.553], [9.318, 7.638, 8.239], [8.722, 5.577, 16.034], [0.246, 3.688, 10.783], [3.825, 6.504, 15.346], [6.585, 9.209, 13.082], [0.123, 9.085, 12.479], [8.778, 4.847, 6.07], [7.192, 10.544, 13.71], [7.301, 9.563, 6.609], [8.658, 9.953, 5.83], [0.435, 2.226, 10.08], [3.196, 9.517, 11.359], [10.303, 7.266, 6.995], [5.798, 1.388, 8.905], [10.142, 0.188, 7.925], [4.367, 7.405, 7.3], [7.166, 2.142, 9.444], [7.586, 9.566, 8.212], [0.325, 8.695, 6.341], [10.347, 1.604, 8.693], [0.586, 2.57, 6.066], [7.309, 1.717, 11.018], [6.732, 8.081, 6.206], [9.147, 9.688, 10.231], [4.561, 8.112, 9.672], [8.533, 9.64, 19.798], [5.033, 6.917, 19.997], [1.534, 8.391, 21.383], [4.801, 1.616, 14.128], [3.275, 1.995, 21.807], [10.28, 0.554, 20.277], [5.026, 4.387, 19.8], [10.28, 5.803, 20.284], [0.095, 7.814, 14.891], [5.035, 8.39, 21.387], [3.949, 7.244, 12.086], [2.564, 8.753, 13.882], [6.781, 0.553, 20.284], [3.311, 0.361, 18.204], [6.779, 1.992, 21.812], [8.745, 8.605, 16.622], [10.283, 9.686, 21.75], [1.531, 6.916, 19.995], [7.272, 3.13, 16.28], [6.795, 1.544, 15.124], [1.53, 1.667, 19.991], [10.32, 0.368, 18.177], [8.527, 3.139, 21.388], [1.596, 10.108, 17.513], [7.994, 8.384, 12.902], [5.451, 7.926, 17.33], [3.634, 2.813, 13.189], [8.512, 0.708, 15.875], [1.528, 3.138, 21.384], [6.786, 9.686, 21.76], [2.684, 1.427, 12.152], [9.263, 3.464, 11.482], [3.283, 7.247, 21.807], [7.785, 2.617, 13.488], [1.203, 5.824, 16.158], [4.972, 6.256, 13.658], [8.523, 10.234, 17.636], [5.169, 6.076, 16.974], [10.28, 1.992, 21.808], [3.281, 5.803, 20.282], [8.532, 6.917, 19.996], [0.69, 2.521, 15.727], [2.133, 7.574, 15.444], [8.53, 1.67, 19.994], [8.34, 4.295, 17.532], [1.112, 8.234, 17.231], [3.285, 9.689, 21.758], [10.284, 7.244, 21.811], [10.205, 5.684, 18.22], [9.978, 6.995, 16.635], [5.038, 9.637, 19.802], [5.031, 1.666, 19.998], [3.361, 5.614, 18.023], [8.534, 8.39, 21.384], [6.78, 5.802, 20.285], [1.276, 3.933, 12.022], [1.66, 6.062, 13.507], [3.28, 0.553, 20.281], [6.771, 4.435, 21.761], [1.537, 9.638, 19.797], [3.257, 9.245, 16.299], [5.027, 3.141, 21.386], [6.717, 0.276, 18.202], [10.09, 3.295, 17.135], [4.968, 9.782, 17.659], [8.522, 4.389, 19.803], [6.785, 7.243, 21.812], [1.528, 4.388, 19.801], [1.59, 4.669, 17.726], [10.273, 4.435, 21.757], [3.276, 4.438, 21.758], [2.166, 3.46, 14.345], [10.301, 3.956, 14.293], [8.105, 4.856, 14.038], [4.527, 4.476, 12.919], [1.71, 7.705, 12.247], [6.778, 5.5, 18.09], [4.069, 9.975, 14.602], [9.495, 9.629, 14.427], [2.144, 2.987, 16.898], [5.539, 0.156, 15.959], [9.522, 0.878, 12.264]]}, "run_times": ["melt and quench of 2 cells with the learned potential PET-MAD, 64 runs (154 atoms): 2,725 to 5,747 s each on 4 vCPUs (AMD EPYC, Intel Xeon).", "r²SCAN relaxation in VASP, 128 runs (154 atoms): 889 to 4,118 s each on 16 vCPUs (AMD EPYC, Intel Xeon).", "HSE06 single point in VASP, 4 runs (154 atoms): 1,072 to 1,148 s each on 16 vCPUs (AMD EPYC, Intel Xeon)."]}